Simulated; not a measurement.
{"formula": "ZnIn2TeS3", "space_group": "P1", "property": "electric field gradients and quadrupole couplings", "method": {"name": "r²SCAN+rVV10", "program": "dft", "known_error": "In our tests on 74 crystals, 83 quadrupole couplings of various elements lay typically 10% from the measured ones, and within 25% four times in five, though small ones can be far off."}, "notes": ["The gradients are for atoms at rest. Vzz is the tensor's principal value of largest size. A coupling is the size of eQVzz/h, for the isotope's tabulated quadrupole moment Q (Stone, IAEA, INDC(NDS)-0833, 2021). A site's number counts its element's sites in the structure's order.", "Spin–orbit coupling is left out, which can move the gradients at and beside In and Te. In our tests it moved some heavy elements' by next to nothing, and Bi's in Bi₂Se₃ by over half.", "The remaining notes are on the crystal's structure and ground state.", "The gap in r²SCAN+rVV10 is typically 20 to 30% too narrow, by our tests."], "values": {"sites": {"Zn": {"Vzz_1e21_V_per_m2": 1.23, "asymmetry": 0.17, "isotope": "67Zn", "quadrupole_coupling_size_MHz": 3.63, "highest_NQR_line_MHz": 1.08}, "In1": {"Vzz_1e21_V_per_m2": -2.51, "asymmetry": 0.15, "Vzz_axis": "at 53° to its shortest bond (to S)", "isotope": "115In", "quadrupole_coupling_size_MHz": 46.9, "highest_NQR_line_MHz": 7.8}, "In2": {"Vzz_1e21_V_per_m2": 1.38, "asymmetry": 0.54, "Vzz_axis": "at 84° to its shortest bond (to S)", "isotope": "115In", "quadrupole_coupling_size_MHz": 25.8, "highest_NQR_line_MHz": 4.2}, "Te": {"Vzz_1e21_V_per_m2": -27.5, "asymmetry": 0.4}, "S1": {"Vzz_1e21_V_per_m2": -9.42, "asymmetry": 0.35, "isotope": "33S", "quadrupole_coupling_size_MHz": 15.8, "highest_NQR_line_MHz": 8.06}, "S2": {"Vzz_1e21_V_per_m2": -9.21, "asymmetry": 0.4, "isotope": "33S", "quadrupole_coupling_size_MHz": 15.5, "highest_NQR_line_MHz": 7.94}, "S3": {"Vzz_1e21_V_per_m2": -9.03, "asymmetry": 0.3, "isotope": "33S", "quadrupole_coupling_size_MHz": 15.1, "highest_NQR_line_MHz": 7.68}}}, "structure": {"cell": {"a": 5.636, "b": 5.672, "c": 6.837, "alpha": 112.42, "beta": 112.2, "gamma": 91.64}, "sites": [["Zn", "1a", 0, 0, 0], ["In", "1a", 0.5124, 0.4818, 0.9941], ["In", "1a", 0.7378, 0.2176, 0.4791], ["Te", "1a", 0.1402, 0.6466, 0.703], ["S", "1a", 0.3581, 0.3534, 0.2422], ["S", "1a", 0.6344, 0.0946, 0.7533], ["S", "1a", 0.8934, 0.8575, 0.2417]], "relaxed_in": "r²SCAN+rVV10", "starting_structure": "a calculated one from the Open Quantum Materials Database"}, "ground_state": {"method": "r²SCAN+rVV10", "program": "dft", "energy_above_hull_meV_per_atom": 46, "magnetic_order": "none"}, "notes_on_the_results": {"notes": ["By Löwdin's projections, In1's p orbital along the axis of Vzz holds 0.56 electrons, and the two across it 0.51 each on average; In2's p orbital along the axis of Vzz holds 0.50 electrons, and the two across it 0.54 each on average. These counts move charge from anions to cations, so they compare only between sites with like neighbours, and to about 0.03 electron. In our tests an imbalance of under 0.2 electron followed the gradient poorly."]}, "run_times": {"this_property": ["r²SCAN+rVV10 single point with electric field gradients (7 atoms, 294 k-points): 15 s on 16 vCPUs (AMD EPYC).", "r²SCAN+rVV10 single point (7 atoms, 294 k-points): 19 s on 16 vCPUs (AMD EPYC).", "Together these used 9.1 vCPU-minutes."]}}